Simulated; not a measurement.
{"formula": "BaSnSe2F", "space_group": "P4/nmm", "property": "band gap", "method": {"name": "HSE06, without phonons or spin–orbit coupling, but for the values that name the coupling", "program": "dft", "known_error": "In our tests HSE06 closed several narrow gaps, of up to 0.3 eV, and an optical one of 0.75 eV. A zero can also be false where the real crystal has a lower symmetry."}, "notes": ["The calculation keeps the crystal's symmetry, so it could miss a gap that needs orbitals or charges to order, or atoms to pair."], "structure": {"origin_choice": 2, "cell": {"a": 4.201, "c": 14.251}, "sites": [["Ba", "2c", 0.25, 0.25, 0.1104], ["Sn", "2c", 0.25, 0.25, 0.6098], ["Se", "2c", 0.25, 0.25, 0.3985], ["Se", "2c", 0.25, 0.25, 0.7888], ["F", "2a", 0.75, 0.25, 0]], "relaxed_in": "r²SCAN+rVV10", "starting_structure": "a calculated one from the Alexandria database"}, "values": {"band_gap_eV": 0.0, "band_gap_with_spin_orbit_eV": 0.0}, "ground_state": {"method": "r²SCAN+rVV10", "program": "dft", "energy_above_hull_meV_per_atom": 106, "band_gap_eV": 0.0, "band_gap_with_spin_orbit_eV": 0.0, "magnetic_order": "none"}, "notes_on_the_results": {"notes": ["When HSE06 is made self-consistent with spin–orbit coupling, there is still no gap."]}, "run_times": {"this_property": ["HSE06 single point with band energies (10 atoms, 98 k-points, bands at 7 k-points): 36 s on 16 vCPUs (AMD EPYC).", "r²SCAN+SOC single point with band energies (10 atoms, 128 k-points, with a search for the band edges over many further k-points): 17 s on 16 vCPUs (AMD EPYC).", "HSE06+SOC single point with band energies (10 atoms, 98 k-points, bands at 3 k-points): 2.8 min on 32 vCPUs (AMD EPYC).", "r²SCAN single point, 2 runs (10 atoms): 8 s (32 k-points) and 52 s (392 k-points) on 4 vCPUs (Intel Xeon).", "r²SCAN single point with band energies (10 atoms, 196 k-points, bands at 111 k-points): 11 s on 16 vCPUs (AMD EPYC).", "Together these used 1.8 vCPU-hours."]}}